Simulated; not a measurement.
{"formula": "Sc4MgC2Te", "space_group": "P-6m2", "property": "altermagnetism and spin splitting", "method": {"name": "r²SCAN", "program": "dft", "known_error": "Its classing of a given order agreed with a second analysis for all 137 antiferromagnets in our tests, and r²SCAN overstated the largest splitting by 40% in the one metal that we set against photoemission (Yang et al., arXiv:2405.12575)."}, "caution": "The crystal's structure or ground state is in some doubt; see the notes after the results.", "structure": {"cell": {"a": 3.446, "c": 14.78}, "sites": [["Sc", "2g", 0, 0, 0.3515], ["Sc", "2h", "1/3", "2/3", 0.1896], ["Mg", "1a", 0, 0, 0], ["C", "2i", "2/3", "1/3", 0.2715], ["Te", "1d", "1/3", "2/3", 0.5]], "relaxed_in": "r²SCAN", "starting_structure": "a calculated one from the Open Quantum Materials Database"}, "values": {"is_altermagnet": true, "largest_spin_moment_within_a_sphere_μB": 0.12, "wave_type": "g", "mean_splitting_in_the_top_1_eV_of_filled_states_eV": 0.005, "mean_splitting_in_the_bottom_1_eV_of_empty_states_eV": 0.017, "largest_splitting_in_those_filled_states_eV": 0.072, "largest_spin_polarisation_of_a_current_percent": 0, "is_clearly_below_other_sorts_of_order": false, "best_other_order_less_best_altermagnet_meV_per_magnetic_atom": 0.2}, "ground_state": {"method": "r²SCAN", "program": "dft", "energy_above_hull_meV_per_atom": 47, "magnetic_order": "antiferromagnetic"}, "notes_on_the_results": {"notes": ["In the calculated order, spins are parallel out to 3.45 Å, and opposed in all of the Sc2–Sc2 pairs at 5.60 Å and in none at 5.97 Å. An element's sites are numbered as they come in the structure. The real crystal's pattern can be another.", "It is an altermagnet, of g-wave type. No translation or inversion takes one spin's atoms to the other's, but a sixfold rotoinversion does. So the two spins' bands are split, with a sign that changes across four surfaces through Γ. Of the orders that were searched, the best that isn't an altermagnet lies 23 meV per magnetic atom higher. An order that alternates from cell to cell is no altermagnet. For each of the 3 distinct ways to double the cell, the one that is most like this order was also run, with no atom moved from this order's own relaxed structure. The lowest of those, which alternates across the (001) planes, lies within 4 meV per magnetic atom of it, which is too close to rank. The energy that is given for the best other order counts the lowest of the doubled cells too.", "The splittings leave out spin–orbit coupling, and are between each band and the same band of the other spin at its k-point. A mean splitting is over a mesh of 1,009 k-points that is skewed to keep off the planes where symmetry allows no splitting. The largest splitting found in the top 1 eV of the filled states is 0.072 eV, between −0.12 and −0.04 eV from the Fermi level, at a point near k = (0.42, 0, 0.2). Bands are paired in order of energy, which understates a splitting where they cross. By its symmetry, a current is unpolarised in every direction. Here k is in the reciprocal axes of the conventional cell.", "The remaining notes are on the crystal's structure and ground state.", "Only some starts reach its moments, and DFT often gives such a metal moments that the real one lacks, so this one's may not be real."]}, "run_times": {"this_property": ["r²SCAN single point with band energies (8 atoms, 784 k-points, bands at 504 k-points, spin-polarised): 25 s on 16 vCPUs (AMD EPYC).", "r²SCAN single point (8 atoms, 576 k-points, spin-polarised): 52 s on 4 vCPUs (AMD EPYC).", "r²SCAN single point, 5 runs (16 atoms, 288 k-points, spin-polarised): 17 to 54 s each on 16 vCPUs (AMD EPYC), summing to 3.2 min.", "Together these used 62 vCPU-minutes."]}}